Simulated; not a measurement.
{"formula": "EuPd2Si2", "space_group": "I4/mmm", "property": "the optical frequencies, with the atoms that move in each", "method": {"name": "lattice dynamics at Γ, starting from the crystal as relaxed in r²SCANh", "program": "our DFT code", "run_in": "r²SCANh", "as_run": ["Our DFT code calculated the vibrations at Γ from displacements in r²SCANh, for the relaxed crystal, in its magnetic order. No second code here has checked a metal's vibrations in a hybrid."], "in_general": "The harmonic frequencies at the zone centre of the primitive cell are calculated in the ground state's own method and magnetic order, for a metal or an insulator. They leave out the longitudinal shift, anharmonicity and the rest of the zone, so they can't show that a crystal is stable. Against 15 or more crystals' measurements, r²SCAN's and HSE06's highest frequency was typically 2 or 3% off, more if soft. Our DFT code gives the force constants, or VASP the forces on displaced atoms, from which our own scripts take them. The scripts impose the crystal's symmetry and the acoustic sum rule, and find the modes."}, "values": {"lowest_optical_vibration_at_Γ_in_cm⁻¹": 109, "highest_vibration_at_Γ_without_the_longitudinal_shift_in_cm⁻¹": 360}, "structure": {"cell": {"a": 4.246, "c": 9.9}, "sites": [["Eu", "2a", 0, 0, 0], ["Pd", "4d", 0, 0.5, 0.25], ["Si", "4e", 0, 0, 0.3761]], "relaxed_in": "r²SCANh", "starting_structure": "a calculated one from the Materials Project"}, "notes_on_the_results": {"notes": ["Our DFT code calculated the vibrations at Γ from displacements in r²SCANh, for the relaxed crystal, in its magnetic order. No second code here has checked a metal's vibrations in a hybrid.", "Optical vibrations at Γ in cm⁻¹, each with the element that has the largest share of its kinetic energy: 109 (×2, 93% Pd), 111 (×2, 62% Eu), 119 (100% Pd), 136 (64% Eu), 265 (81% Si), 278 (×2, 85% Si), 295 (×2, 93% Si), 360 (100% Si).", "Each element's frequency in cm⁻¹, if one of its atoms moved in every primitive cell, all in step, with the other atoms held, as a root mean square over sites and directions: Eu 101, Pd 126 and Si 284. The root mean square of all the frequencies at Γ, with the three acoustic ones as zero, is 202 cm⁻¹."]}, "run_times": {"this_calculation": ["Our DFT code, r²SCANh finite-difference Γ-point phonons with their ground state (10 atoms, 486 k-points, spin-polarised): 1.8 h on 32 vCPUs (AMD EPYC).", "Our DFT code, r²SCAN single point with band energies (10 atoms, 486 k-points, bands at 126 k-points, spin-polarised): 33 s on 16 vCPUs (Intel Xeon).", "Together these used 58 vCPU-hours."]}}